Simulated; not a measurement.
{"material": "amorphous SiO₂/largely crystalline HfO₂ with an oxide layer of 75% Sn and 25% Nd", "family": "dipole layers between amorphous silica and largely crystalline hafnia", "design": {"dopant": "Sn", "codopant": "Nd", "share": 25}, "added_cations_1e14_per_cm2": {"Nd": 1.81, "Sn": 5.44}, "method": "Learned potentials made this structure. NEP89 quenched the two films, and PET-MAD relaxed them, and then, with every mass set to 25 u, melted the middle of the stack at 5000 K, held it at 3200 K for 4.5 ps, cooled it to 1400 K in 9 ps and then to 100 K, and relaxed it. r²SCAN in our DFT code at 500 eV (PAW, Γ point, dipole correction) then relaxed it for up to 12 steps, towards 0.12 eV/Å. Atoms tagged 0 stayed where the potentials put them, and those tagged 2 moved as one body. The undoped stacks' and crystalline oxides' values were calculated beforehand in our DFT code, with the same PAW files. A threshold shift is the vacuum step of a blank, which is the same stack with a layer of HfO₂, less this stack's. The learned potential is poor for open 4f shells, so it melted La in place of Nd, and only the DFT relaxation tells the two apart. There Nd is trivalent, with its 4f electrons held in the core, so their levels are left out of the gap.", "check_against_measurements": "This method missed its check: for six elements, differences between mean shifts were 0.32 V off, where 0.25 was allowed and predicting no change gives 0.44. That supports a large change's direction, and not its size. The other quantities are unchecked. No measured shift was compared for Nd. No measured shift was compared for Sn.", "limits": "There is no silicon channel, gate metal or fixed charge, and the layer was put at the interface by hand. The potentials have no explicit long-range electrostatics. PET-MAD's energies favour large dipoles more than r²SCAN's do, so it probably exaggerates differences between layers. The slab's free faces can set its gap. The melt's height is fixed by an assumed volume for each oxide, which the added thickness mostly repeats.", "note": "This is one small glass. Its step scatters from glass to glass by 0.6 to 1.2 V, depending on the layer, so only the mean of many is a prediction. A state's shares are as our DFT code divides it among the atoms, and another division would give other shares.", "caution": "Some of these results are doubtful; see the notes after them.", "zero_of_the_shifts": "The blank only adds HfO₂ to HfO₂, which should shift nothing, yet its vacuum step lies 0.26 ± 0.05 V from that of the stack with no layer, for an unknown cause. So the zero of these shifts is unsure by about that much, and those from the blank were mostly more negative than the measured ones. This layer's mean shift is negative from the blank and positive from the stack with no layer, so the calculation doesn't show which way it moves a threshold.", "threshold_shift_of_all_cells_V": {"mean": -0.174, "standard_error": 0.07, "cells": 122, "mean_from_the_stack_with_no_layer": 0.072}, "r2SCAN": {"vacuum_step_hafnia_less_silica_eV": -1.732, "slab_gap_eV": 3.015, "highest_filled_state_shares": {"O": 0.95, "Si": 0.01, "Hf": 0.02, "Sn": 0.02, "Nd": 0.0}, "lowest_empty_state_shares": {"O": 0.6, "Si": 0.01, "Hf": 0.03, "Sn": 0.35, "Nd": 0.01}, "threshold_shift_V": -0.196, "largest_force_left_eV_per_angstrom": 0.102, "dopants": {"Nd": {"effective_coordination_number": 6.57, "oxygen_bond_angstrom": 2.444, "share_of_its_oxygens_on_Si": 0.33, "share_of_its_oxygens_on_Hf": 0.58}, "Sn": {"effective_coordination_number": 4.44, "oxygen_bond_angstrom": 1.993, "share_of_its_oxygens_on_Si": 0.33, "share_of_its_oxygens_on_Hf": 0.43}}, "Si_O_Si_bridges": 44, "oxygens_on_one_Si": 8, "O_O_bonds": 0}, "structure_from_the_learned_potentials": {"cell_angstrom": [10.5, 10.5, 29.0], "elements": "O O O O Si O O Si Si Si O O Si O O O O Si Si O O O O O Si Si O Si O O O O O Si Si Si O Si Si Si Si O O O O O O Si O O O O O O O O O O Si Si Si O O Si O O Si O O O Si O O O O O Hf O O Hf O O O O Hf O O O O O O O Hf O Hf O Hf O O Hf O O Hf Hf Hf Hf O Hf Hf O O Hf O O Hf O O O O O O Hf Hf O Hf O O O O O Hf Hf Hf O O Hf O Hf O O Hf O O O O O O O Sn Nd Nd O O O O O Sn Sn O O Sn O O O Sn O Sn", "tags": "10110100000110001001000101100101011111111000110110010101111011101001000121111222212212211111221112221112111221121212212121112112121222221221122211111111111111111111111", "positions_angstrom": [[2.083, 5.912, 10.204], [8.428, 9.501, 7.226], [1.312, 2.576, 9.378], [9.872, 9.43, 14.136], [6.46, 1.243, 5.749], [8.96, 8.272, 11.594], [7.334, 5.438, 5.466], [0.918, 10.482, 6.263], [5.293, 10.36, 7.994], [8.407, 6.592, 5.924], [3.147, 2.494, 5.832], [10.229, 6.846, 13.302], [7.917, 9.177, 10.771], [2.041, 4.934, 5.802], [6.105, 4.55, 7.716], [6.341, 0.931, 7.342], [5.311, 10.428, 9.602], [0.314, 2.493, 8.076], [7.405, 8.448, 7.921], [2.632, 9.149, 9.804], [0.814, 1.424, 6.986], [8.409, 8.034, 5.094], [5.873, 8.886, 7.532], [4.642, 5.407, 9.803], [0.693, 5.272, 6.67], [5.408, 10.403, 11.228], [5.737, 1.385, 11.765], [3.574, 0.929, 5.877], [9.287, 2.164, 8.469], [5.051, 2.87, 9.728], [3.861, 0.274, 7.353], [4.048, 9.932, 11.907], [2.281, 0.068, 5.365], [1.182, 9.35, 9.08], [3.531, 5.902, 10.908], [9.378, 6.722, 11.891], [8.055, 5.842, 12.257], [0.764, 6.474, 9.509], [8.748, 1.672, 9.93], [10.263, 7.902, 14.559], [2.914, 8.88, 11.42], [7.872, 6.982, 7.416], [10.147, 10.115, 5.315], [5.003, 0.852, 5.079], [6.631, 9.449, 11.728], [0.365, 8.04, 9.52], [0.218, 3.897, 7.335], [6.106, 2.708, 10.952], [1.632, 9.092, 12.393], [9.927, 5.966, 5.899], [1.153, 6.205, 7.898], [5.958, 5.586, 13.924], [7.592, 0.254, 5.089], [3.682, 7.432, 11.476], [3.555, 4.084, 7.843], [7.508, 2.621, 10.204], [6.222, 3.932, 11.981], [9.124, 7.524, 15.694], [0.875, 1.568, 10.59], [6.264, 4.364, 6.084], [7.108, 4.781, 13.023], [8.367, 0.112, 10.163], [10.083, 5.998, 10.597], [4.898, 4.13, 8.756], [0.586, 0.183, 9.749], [6.743, 2.852, 5.634], [3.355, 4.049, 6.217], [1.708, 1.337, 11.922], [0.94, 9.397, 7.467], [4.732, 4.597, 5.529], [8.635, 9.6, 5.616], [7.476, 8.309, 9.504], [4.624, 9.496, 22.106], [3.507, 4.905, 12.17], [7.905, 3.963, 14.17], [5.067, 4.154, 16.303], [9.706, 4.053, 18.457], [7.393, 0.75, 23.865], [2.095, 9.494, 21.899], [0.853, 2.496, 23.488], [7.393, 7.752, 23.877], [5.581, 9.563, 18.3], [7.392, 4.245, 23.871], [4.95, 4.25, 23.914], [4.48, 0.784, 18.632], [4.949, 7.744, 23.916], [4.628, 2.498, 22.1], [0.739, 0.754, 20.023], [8.487, 0.642, 20.213], [8.528, 4.235, 20.24], [0.781, 4.398, 19.753], [7.103, 1.49, 15.367], [6.098, 2.497, 23.494], [9.871, 9.496, 22.108], [4.611, 4.167, 18.443], [3.599, 8.038, 16.434], [7.082, 2.428, 19.835], [4.951, 0.749, 23.916], [7.344, 6.005, 21.916], [6.096, 9.496, 23.497], [6.04, 7.628, 19.803], [5.981, 4.17, 19.971], [9.766, 0.738, 18.514], [0.848, 5.997, 23.49], [1.836, 2.54, 19.749], [1.807, 9.494, 19.798], [8.454, 2.453, 18.42], [3.51, 7.746, 22.385], [6.092, 5.997, 23.497], [1.219, 7.988, 15.335], [0.462, 2.43, 18.212], [8.757, 7.748, 22.399], [3.293, 4.364, 20.185], [7.342, 9.498, 21.912], [7.21, 5.919, 19.811], [4.627, 5.998, 22.097], [10.205, 4.25, 23.918], [0.669, 7.676, 20.056], [2.146, 7.75, 23.863], [5.766, 2.364, 18.088], [9.873, 6.0, 22.104], [2.046, 6.088, 19.745], [7.043, 9.466, 19.813], [5.95, 0.745, 20.099], [3.513, 4.248, 22.382], [3.246, 0.732, 20.273], [4.383, 2.71, 14.071], [2.1, 2.499, 21.899], [8.513, 7.735, 20.243], [2.146, 4.244, 23.856], [5.076, 7.609, 17.938], [3.515, 0.747, 22.382], [8.761, 4.249, 22.397], [10.206, 0.748, 23.917], [9.875, 2.5, 22.104], [0.851, 9.494, 23.489], [3.204, 7.813, 20.121], [8.763, 0.748, 22.394], [2.146, 0.744, 23.853], [2.855, 10.017, 18.108], [9.786, 7.758, 18.606], [2.097, 6.003, 21.904], [10.204, 7.745, 23.921], [7.348, 2.502, 21.91], [6.386, 7.775, 16.465], [0.366, 9.439, 18.235], [1.951, 0.49, 14.918], [9.269, 4.023, 16.429], [2.19, 6.552, 16.391], [7.438, 5.7, 16.054], [7.804, 9.649, 15.876], [8.343, 9.369, 18.209], [9.376, 0.789, 16.498], [2.598, 5.276, 15.017], [4.469, 0.581, 16.397], [3.268, 2.551, 18.329], [5.321, 2.256, 15.732], [0.779, 0.239, 13.351], [10.007, 1.738, 13.771], [8.66, 5.97, 18.291], [8.957, 2.411, 15.256], [0.826, 6.374, 17.852], [6.026, 5.763, 18.087], [9.879, 2.027, 11.024], [4.142, 4.644, 13.991], [3.418, 5.952, 18.038], [2.832, 9.853, 16.13]]}, "structure_after_r2SCAN": {"cell_angstrom": [10.5, 10.5, 29.0], "elements": "O O O O Si O O Si Si Si O O Si O O O O Si Si O O O O O Si Si O Si O O O O O Si Si Si O Si Si Si Si O O O O O O Si O O O O O O O O O O Si Si Si O O Si O O Si O O O Si O O O O O Hf O O Hf O O O O Hf O O O O O O O Hf O Hf O Hf O O Hf O O Hf Hf Hf Hf O Hf Hf O O Hf O O Hf O O O O O O Hf Hf O Hf O O O O O Hf Hf Hf O O Hf O Hf O O Hf O O O O O O O Sn Nd Nd O O O O O Sn Sn O O Sn O O O Sn O Sn", "tags": "10110100000110001001000101100101011111111000110110010101111011101001000121111222212212211111221112221112111221121212212121112112121222221221122211111111111111111111111", "positions_angstrom": [[2.13, 5.88, 10.228], [8.428, 9.501, 7.226], [1.353, 2.586, 9.335], [10.146, 9.328, 14.026], [6.46, 1.243, 5.749], [9.031, 8.235, 11.563], [7.334, 5.438, 5.466], [0.918, 10.482, 6.263], [5.293, 10.36, 7.994], [8.407, 6.592, 5.924], [3.147, 2.494, 5.832], [10.441, 6.758, 13.1], [7.993, 9.158, 10.752], [2.041, 4.934, 5.802], [6.105, 4.55, 7.716], [6.341, 0.931, 7.342], [5.365, 10.432, 9.598], [0.314, 2.493, 8.076], [7.405, 8.448, 7.921], [2.766, 9.154, 9.707], [0.814, 1.424, 6.986], [8.409, 8.034, 5.094], [5.873, 8.886, 7.532], [4.689, 5.402, 9.781], [0.693, 5.272, 6.67], [5.49, 10.389, 11.214], [5.804, 1.367, 11.75], [3.574, 0.929, 5.877], [9.287, 2.164, 8.469], [5.081, 2.856, 9.711], [3.861, 0.274, 7.353], [4.142, 9.885, 11.889], [2.281, 0.068, 5.365], [1.276, 9.346, 9.058], [3.597, 5.874, 10.895], [9.484, 6.682, 11.77], [8.184, 5.806, 12.174], [0.841, 6.459, 9.489], [8.814, 1.649, 9.937], [10.591, 7.786, 14.361], [3.041, 8.845, 11.312], [7.872, 6.982, 7.416], [10.147, 10.115, 5.315], [5.003, 0.852, 5.079], [6.719, 9.446, 11.716], [0.505, 8.036, 9.569], [0.218, 3.897, 7.335], [6.148, 2.68, 10.914], [1.738, 9.029, 12.25], [9.927, 5.966, 5.899], [1.153, 6.205, 7.898], [6.162, 5.566, 13.846], [7.592, 0.254, 5.089], [3.803, 7.411, 11.395], [3.555, 4.084, 7.843], [7.563, 2.578, 10.212], [6.291, 3.925, 11.924], [9.514, 7.394, 15.548], [0.973, 1.564, 10.547], [6.264, 4.364, 6.084], [7.256, 4.737, 12.922], [8.47, 0.082, 10.162], [10.099, 5.949, 10.451], [4.898, 4.13, 8.756], [0.678, 0.169, 9.735], [6.743, 2.852, 5.634], [3.355, 4.049, 6.217], [1.905, 1.322, 11.804], [0.94, 9.397, 7.467], [4.732, 4.597, 5.529], [8.635, 9.6, 5.616], [7.501, 8.301, 9.502], [5.144, 9.383, 21.782], [3.621, 4.892, 12.16], [8.076, 3.878, 14.03], [5.488, 4.032, 16.025], [10.199, 3.972, 18.152], [7.913, 0.636, 23.542], [2.615, 9.381, 21.576], [1.373, 2.383, 23.164], [7.912, 7.639, 23.554], [6.062, 9.449, 18.013], [7.912, 4.132, 23.548], [5.469, 4.137, 23.59], [4.978, 0.662, 18.337], [5.469, 7.631, 23.593], [5.148, 2.385, 21.777], [1.24, 0.644, 19.706], [8.989, 0.528, 19.891], [9.033, 4.136, 19.926], [1.28, 4.282, 19.456], [7.491, 1.316, 15.07], [6.618, 2.384, 23.171], [10.391, 9.382, 21.785], [5.075, 4.058, 18.145], [4.001, 7.906, 16.116], [7.577, 2.318, 19.521], [5.471, 0.636, 23.593], [7.864, 5.892, 21.593], [6.616, 9.383, 23.174], [6.536, 7.513, 19.492], [6.475, 4.052, 19.656], [10.258, 0.638, 18.201], [1.367, 5.884, 23.167], [2.327, 2.424, 19.43], [2.284, 9.376, 19.492], [8.946, 2.365, 18.114], [4.03, 7.633, 22.062], [6.612, 5.884, 23.174], [1.586, 7.806, 15.033], [0.943, 2.335, 17.9], [9.277, 7.635, 22.075], [3.793, 4.248, 19.871], [7.862, 9.385, 21.589], [7.682, 5.804, 19.5], [5.147, 5.885, 21.774], [10.725, 4.137, 23.595], [1.159, 7.569, 19.731], [2.666, 7.636, 23.54], [6.25, 2.246, 17.77], [10.393, 5.887, 21.781], [2.517, 5.976, 19.443], [7.532, 9.351, 19.504], [6.45, 0.638, 19.797], [4.033, 4.134, 22.059], [3.75, 0.618, 19.963], [4.646, 2.566, 13.906], [2.619, 2.386, 21.576], [9.012, 7.63, 19.93], [2.666, 4.13, 23.533], [5.51, 7.505, 17.657], [4.035, 0.634, 22.059], [9.28, 4.136, 22.074], [10.726, 0.635, 23.593], [10.395, 2.387, 21.781], [1.371, 9.381, 23.166], [3.711, 7.7, 19.789], [9.283, 0.635, 22.071], [2.666, 0.631, 23.53], [3.345, 9.893, 17.819], [10.25, 7.648, 18.279], [2.616, 5.89, 21.58], [10.724, 7.632, 23.598], [7.868, 2.389, 21.587], [6.788, 7.694, 16.177], [0.848, 9.328, 17.915], [2.265, 0.373, 14.762], [9.653, 3.963, 16.144], [2.578, 6.442, 16.125], [7.844, 5.632, 15.823], [8.229, 9.523, 15.634], [8.814, 9.247, 17.896], [9.767, 0.705, 16.231], [2.847, 4.961, 14.961], [4.931, 0.43, 16.095], [3.752, 2.425, 18.015], [5.746, 2.132, 15.459], [1.038, 0.178, 13.234], [10.349, 1.716, 13.598], [9.096, 5.867, 17.982], [9.275, 2.332, 15.059], [1.236, 6.213, 17.576], [6.467, 5.657, 17.782], [9.975, 2.011, 10.998], [4.413, 4.498, 13.892], [3.857, 5.849, 17.742], [3.3, 9.748, 15.851]]}, "notes_on_the_results": {"known_limit": "Where our DFT code holds a lanthanide's 4f shell in the core, it uses pslibrary's PAW files with an added f projector. That projector was set by agreement with VASP, so a repeat in VASP isn't wholly independent. "}, "run_times": ["melt and quench of 2 cells with the learned potential PET-MAD, 64 runs (167 atoms): 2,183 to 5,127 s each on 4 vCPUs (AMD EPYC, Intel Xeon).", "r²SCAN relaxation in our DFT code, 128 runs (167 atoms): 126 to 1,354 s each on 16 vCPUs (AMD EPYC, Intel Xeon).", "HSE06 single point in our DFT code, 3 runs (167 atoms): 932 to 1,155 s each on 16 vCPUs (Intel Xeon)."]}